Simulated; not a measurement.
{"formula": "Mg2PdAu4Zn", "space_group": "P4/mmm", "property": "relaxed structure and formation energy", "method": {"name": "r²SCAN", "program": "dft", "known_error": "On alloys and other crystals with few anions or none in our tests, it missed measured formation enthalpies by 0.05 eV per atom and volumes by 1.5% on average. Its competing phases and elements may have used any of our builds. Put on one zero, their energies agreed within 0.13 meV per atom in nine of ten, but about one magnetic run in fifty ended in another state."}, "notes": ["A learned potential took the relaxation's first steps, and DFT finished it. No distortion of lower symmetry was looked for, except any that an order of spins or orbitals brings, so the crystal may be unstable against one.", "The values with spin–orbit coupling rest on a further run, with no atom moved. All the others leave it out.", "The hull is built from a list of measured and predicted phases of these elements, in the same method. Most of those were relaxed by a learned potential and then loosely by DFT, which in a few left the potential's cell as it was.", "In our tests the cohesive energies of 22 transition metals missed by 0.4 eV per atom on average, and a compound carries its elements' errors in proportion.", "The states at the Fermi level are averaged over about 0.1 eV.", "A label such as Mg1 counts that element's sites, in the structure's order.", "Our list of phases has no other structure of this formula, so none was compared."], "structure": {"cell": {"a": 4.216, "c": 7.421}, "sites": [["Mg", "1a", 0, 0, 0], ["Mg", "1d", 0.5, 0.5, 0.5], ["Pd", "1b", 0, 0, 0.5], ["Au", "4i", 0, 0.5, 0.2411], ["Zn", "1c", 0.5, 0.5, 0]], "relaxed_in": "r²SCAN", "before_relaxation": {"source": "a calculated one from the Open Quantum Materials Database", "space_group": "P4/mmm", "cell": {"a": 4.331, "c": 7.283}, "sites": [["Mg", "1a", 0, 0, 0], ["Mg", "1d", 0.5, 0.5, 0.5], ["Pd", "1b", 0, 0, 0.5], ["Au", "4i", 0, 0.5, 0.2413], ["Zn", "1c", 0.5, 0.5, 0]]}}, "values": {"formation_energy_eV_per_atom": -0.456, "energy_above_hull_meV_per_atom": 51, "cohesive_energy_eV_per_atom": 3.29, "band_gap_eV": 0.0, "states_at_fermi_level_per_eV_per_atom": 0.31, "unenhanced_sommerfeld_coefficient_mJ_per_K2_per_mol_of_atoms": 0.73, "density_g_per_cm3": 12.69, "volume_Å3_per_atom": 16.49, "magnetic_order": "none", "formation_energy_with_spin_orbit_eV_per_atom": -0.463, "band_gap_with_spin_orbit_eV": 0.0, "states_at_fermi_level_with_spin_orbit_per_eV_per_atom": 0.32, "dimensions_of_bonding": 3, "is_polar": false, "nearest_neighbours_Å": {"Au–Zn": 2.76, "Mg–Au": 2.76, "Pd–Au": 2.85}, "neighbours": {"Mg1": "8 Au at 2.76 Å and 4 Zn at 2.98 Å [cuboctahedron]", "Mg2": "8 Au at 2.85 Å and 4 Pd at 2.98 Å [cuboctahedron]", "Pd": "8 Au at 2.85 Å and 4 Mg at 2.98 Å [cuboctahedron]", "Au": "4 Mg (2 at 2.76 and 2 at 2.85 Å), 2 Zn at 2.76 Å, 2 Pd at 2.85 Å and 4 Au at 2.98 Å [cuboctahedron]", "Zn": "8 Au at 2.76 Å and 4 Mg at 2.98 Å [cuboctahedron]"}, "lowest_mixture_of_other_formulas": [{"formula": "Mg2Au3", "space_group": "I4/mmm", "share_of_atoms": 0.417, "formation_energy_eV_per_atom": -0.533, "structure_is_from": "Alexandria"}, {"formula": "MgAu3", "space_group": "Cmcm", "share_of_atoms": 0.333, "formation_energy_eV_per_atom": -0.408, "structure_is_from": "the Materials Project"}, {"formula": "PdZn", "space_group": "P4/mmm", "share_of_atoms": 0.25, "formation_energy_eV_per_atom": -0.596, "structure_is_from": "the Materials Project"}], "energy_above_that_mixture_meV_per_atom": 51}, "notes_on_the_results": {"notes": ["The formation energy is relative to hcp Mg, fcc Pd (ferromagnetic in r²SCAN, unlike the real metal; the moments lower that metal by about 10 meV per Pd atom), fcc Au and hcp Zn.", "No lower state came from starting with parallel or opposed spins."]}, "run_times": {"relaxation_and_ground_state": ["The learned potential PET-MAD, first guess at the structure, which DFT may not use (8 atoms): 15 s on 4 vCPUs (AMD EPYC).", "r²SCAN single point, 10 runs: from 7 s (8 atoms, 294 k-points, light settings) to 30 s (16 atoms, 144 k-points, spin-polarised, light settings) on 4 vCPUs (AMD EPYC), summing to 2.6 min.", "r²SCAN single point (16 atoms, 144 k-points, spin-polarised, light settings): 13 s on 16 vCPUs (AMD EPYC).", "r²SCAN relaxation (8 atoms, 294 k-points, 5 steps): 18 s on 4 vCPUs (AMD EPYC).", "r²SCAN relaxation (8 atoms, 648 k-points, 7 steps): 14 s on 16 vCPUs (AMD EPYC).", "r²SCAN single point with band energies (8 atoms, 384 k-points, bands at 165 k-points): 19 s on 4 vCPUs (AMD EPYC).", "r²SCAN single point with density of states (8 atoms, 128 k-points, 1,024-point k-mesh for the density of states): 17 s on 4 vCPUs (AMD EPYC).", "r²SCAN+SOC single point with density of states (8 atoms, 128 k-points, 1,024-point k-mesh for the density of states): 17 s on 16 vCPUs (AMD EPYC).", "Together these used 27 vCPU-minutes."]}}